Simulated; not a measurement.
{"property": "capture of carriers at a defect's level", "host": "wurtzite AlN", "formula": "AlN", "space_group": "P6_3mc", "defect": "Zn on a site of Al next to an interstitial H", "symbol": "Zn_Al–H_i", "level": "(-1/-2)", "series": ["Capture at the levels of Zn_Al–H_i in wurtzite AlN", "Capture at the (-1/-2) level of Zn_Al in wurtzite AlN, alone and with a neighbouring defect", "Capture at the (-1/-2) level of H_i in wurtzite AlN, alone and with a neighbouring defect"], "method": "Every value is calculated by DFT, and not measured, in our plane-wave PAW DFT code. Each is under its method's name: the screened hybrid HSE06; DD-r²SCAN, which is r²SCAN with a share of 1/ε∞ = 0.236 of unscreened exact exchange; the middle-range hybrid HISS; or plain r²SCAN, whose gap is too narrow. The cell has 160 sites, on r²SCAN's lattice, with one mean-value k-point and smooth cutoffs centred on 480 eV (HSE06 and HISS) and 510 eV (DD-r²SCAN and r²SCAN). Each charge's start came from a search of many sites, shapes and spins in r²SCAN and HSE06, on an earlier build. HSE06 relaxed those starts. To find two states that a downhill path joins, one charge's structure is then given the other charge and relaxed. Each method relaxed both states at those spins, and followed each along the line through the minima, with closed shells kept unpolarised. Lower electronic states were searched for at both minima's structures, and not at the other points. The points take a looser SCF tolerance than the default, which moved a test's energy by under 0.2 meV. Where the carrier leaves its orbital on the defect, the difference of the two curves is extended as a straight line. Levels have Kumagai and Oba's correction (Phys. Rev. B 89, 195205), and count from that method's own band edges. The ions beyond the cell are added, as a second vibration that a point charge displaces, to the relaxation energies, Huang–Rhys factors, light, barriers and cross-sections. Cross-sections follow Alkauskas, Yan and Van de Walle (Phys. Rev. B 90, 075202), on each method's anharmonic curves. All take HSE06's electron–phonon coupling with the bands within 26 meV of the edge, uncorrected for the cell's charge, and a point charge's Sommerfeld factor at HSE06's harmonic mean mass. That analysis is by our own code. There is no spin–orbit coupling, dispersion term, vibrational entropy or narrowing of the gap by vibrations.", "lab_check": {"result": "This kind missed most of the marks that were set before it was compared with measurements. Only its levels passed. The figures are HSE06's, mostly for Si, Ge and GaN, and no gate oxide or silicon nitride was checked.", "levels": "Passed in HSE06 and DD-r²SCAN, and missed in the other two. 55 of 57 were found, and missed by 0.13 eV on average (10% of the gap), and by up to 0.67. DD-r²SCAN's missed by 0.13, HISS's by 0.18 and r²SCAN's by 0.28. Differences within a host missed by 0.14 eV, which is 90% of their mean size, though those over 0.2 eV had the right sign in 93% of pairs. The only three in oxides (Ga₂O₃ and ZnO) were all about 0.4 eV too shallow (34 to 71% of their depth). HSE06's gaps of GaN and AlN are 8% too narrow, and the other hybrids' 5 to 16% too wide. Oxides' gaps may be further off.", "relaxation_energies": "Missed. 20 were too large by 0.17 eV on average (53% of the measured mean), as an offset and not a factor, and the other hybrids' were larger still. In GaN about 0.07 eV of that comes from how the measured ones are defined. Changes within a host were good to 28%, and those over 0.1 eV had the right sign in 96% of pairs. Ten phonon energies were 37% too low, largely as they leave out the ions beyond the cell.", "light": "Missed. All 16 energies were too low, by 0.45 eV on average (17%; DD-r²SCAN's missed by 12% and HISS's by 11%) and by up to 1.3 in ZnO, though changes over 0.2 eV within a host all had the right sign. Ten widths in GaN were within 11% on average, but their order was unreliable.", "cross_sections": "Missed badly. 30 of 44 got a value. The 16 that release under three times their relaxation energy were off by a median factor of 10, and by up to 10⁵. The other 14 were off by a median factor of about 6,000, and by up to 10¹⁰ or more, nearly all too low, as were all 7 at attractive centres.", "barriers": "Missed. The cross-sections' own had a value for only 11, which missed by 0.02 eV on average, or as much as their size. Of the 16 classical barriers on the curves, 8 were under 0.1 eV, and the rest were 0.12 to 2.3 eV. So a high barrier or a small cross-section here doesn't show that the real capture is slow."}, "known_error": "A random sample, of 69 levels of 25 defects, was repeated in HSE06 in a cell about twice as large, at one k-point. In gaps over 2 eV the levels moved by 0.3% of the gap on average, the relaxation energies by 1.5% of their mean and the barriers by 5% of theirs. In narrower gaps those were 1.3%, 7% and 27%, the last mostly in a few cases. Cross-sections typically moved under twofold, but at worst by over 10⁵ (in Ge). By the later, fuller set of those repeats, about one in nine distances between the minima, and one in seven Huang–Rhys factors, moved by 10% or more. Searching 26 crossings in all coordinates changed their barriers by about 20% of their mean, and lowered 5 by over 0.1 eV. In a small cell, VASP's HSE06 repeated 172 sums of the two relaxation energies to 0.3% of their mean in the wider gaps, and to 0.5% in the narrower. In one more it ended in another electronic state, and was 55% higher. A barrier that rests on an extended curve is rough. Searching 61 defects again, with three times the random moves, found a lower state at 7 of their 183 stable charges (4%).", "definitions": "Q is the mass-weighted distance along the straight line from the higher charge's minimum (x = 0) to the lower's (x = 1). A charge's relaxation energy is its energy at the other's structure above its own minimum. Its phonon energy is from the cell's curvature along Q about that minimum, and its Huang–Rhys factor counts the phonons in its relaxation. A barrier on the curves is the least classical energy at which the two states meet, with the carrier at its band's edge. Tunnelling or a crossing off the line can make a real activation energy far lower, and a repulsive centre's field adds to it. Marcus's is (released − λ)²/4λ, for the mean relaxation energy λ, where the two are within twofold. A capture is inverted if it releases more than the final charge's relaxation energy. Light's energies are vertical ones, between the level and that band's edge. They're given where they lie in the gap and both charges keep the carrier on the defect, and don't show that it glows. A width is at half height, for a Gaussian. It takes one vibration along the line for all those in the cell, and so is narrower than they would give wherever soft and stiff ones both take part. A cross-section is for direct capture by many phonons alone, into one final structure, and is the coefficient over √(3kT/m), with the density-of-states mass. It leaves out capture through excited or hydrogen-like states, other vibrations, Auger capture and light, so a real one can be far larger. The carrier is taken to be in its band, though many oxides trap holes by themselves. A host's atom between the sites, with an empty site beside it, has sometimes just swung aside by about 1 Å, with its bonds whole. A small v is a vacancy.", "notes_with_values_in_HSE06_unless_they_name_another_method": ["Some of these results are doubtful; see the notes after them."], "band_gap_eV": {"HSE06": 5.59, "DD-r²SCAN": 6.65, "HISS": 6.62, "r²SCAN": 4.91}, "level_above_valence_band_eV": {"HSE06": 2.87, "DD-r²SCAN": 3.36, "HISS": 3.27, "r²SCAN": 2.35}, "distance_between_the_minima_u½Å": {"HSE06": 1.52, "DD-r²SCAN": 1.56, "HISS": 1.57, "r²SCAN": 1.49}, "longest_move_of_an_atom_Å": {"HSE06": 0.29, "DD-r²SCAN": 0.3, "HISS": 0.31, "r²SCAN": 0.27}, "part_of_each_relaxation_energy_from_ions_beyond_the_cell_eV": 0.2, "states": [{"charge": -1, "net_spin_μB": 1, "structure_in_HSE06": "One H lies between the sites, with 3 Al at 1.97 to 2.04 Å and 4 N at 2.08 to 2.33 Å. One Zn lies on a 4-fold site of Al, with 4 N at 2.01 to 2.04 Å and 1 H at 2.37 Å. Those two atoms are 2.37 Å apart.", "relaxation_energy_eV": {"HSE06": 1.23, "DD-r²SCAN": 1.32, "HISS": 1.4, "r²SCAN": 1.1}, "phonon_energy_meV": {"HSE06": 62, "DD-r²SCAN": 63, "HISS": 65, "r²SCAN": 59}, "Huang_Rhys_factor": {"HSE06": 18.0, "DD-r²SCAN": 20.0, "HISS": 20.0, "r²SCAN": 17.0}}, {"charge": -2, "net_spin_μB": 0, "structure_in_HSE06": "One H lies between the sites, with 3 Al at 1.74 to 1.75 Å. One Zn lies on a 4-fold site of Al, with 4 N at 2.02 to 2.04 Å and 1 H at 2.59 Å. Those two atoms are 2.59 Å apart.", "relaxation_energy_eV": {"HSE06": 1.54, "DD-r²SCAN": 1.65, "HISS": 1.72, "r²SCAN": 1.44}, "phonon_energy_meV": {"HSE06": 73, "DD-r²SCAN": 74, "HISS": 75, "r²SCAN": 72}, "Huang_Rhys_factor": {"HSE06": 20.0, "DD-r²SCAN": 21.0, "HISS": 22.0, "r²SCAN": 19.0}}], "electron_capture": {"reaction": "Zn_Al–H_i(-1) + e⁻ → Zn_Al–H_i(-2)", "centre": "repulsive", "energy_released_eV": {"HSE06": 2.73, "DD-r²SCAN": 3.29, "HISS": 3.35, "r²SCAN": 2.56}, "Marcus's_barrier_eV": {"HSE06": 0.33, "DD-r²SCAN": 0.54, "HISS": 0.51, "r²SCAN": 0.33}, "emitted_light_eV": {"HSE06": 1.19, "DD-r²SCAN": 1.63, "HISS": 1.63, "r²SCAN": 1.12}, "its_width_at_0_K_eV": {"HSE06": 0.8, "DD-r²SCAN": 0.84, "HISS": 0.85, "r²SCAN": 0.78}, "absorbed_light_that_frees_the_carrier_eV": {"HSE06": 3.96, "DD-r²SCAN": 4.61, "HISS": 4.75, "r²SCAN": 3.66}, "direct_multiphonon_cross_section_at_300_K_cm²": {"HSE06": 1.4e-18, "DD-r²SCAN": 6.8e-20, "HISS": 8.5e-20, "r²SCAN": 2e-18}, "its_range_among_the_hybrids_in_decades": 1.3, "in_HSE06": {"coupling_eV_per_u½Å": 0.078, "coupling_taken_at": "Zn_Al–H_i(-2)", "Sommerfeld_factor_at_300_K": 0.0077, "coefficient_at_300_K_cm³_per_s": 2.9e-11, "cross_section_cm²": {"150 K": 2.1e-19, "450 K": 4.8e-18}, "its_activation_energy_near_300_K_eV": 0.08}}, "hole_capture": {"reaction": "Zn_Al–H_i(-2) + h⁺ → Zn_Al–H_i(-1)", "centre": "attractive", "energy_released_eV": {"HSE06": 2.87, "DD-r²SCAN": 3.36, "HISS": 3.27, "r²SCAN": 2.35}, "barrier_rests_on_an_extended_curve_in": "HSE06, DD-r²SCAN, HISS and r²SCAN", "barrier_on_the_curves_eV": {"r²SCAN": "0.4 to 0.8, by where the extension begins"}, "Marcus's_barrier_eV": {"HSE06": 0.4, "DD-r²SCAN": 0.59, "HISS": 0.47, "r²SCAN": 0.23}, "emitted_light_eV": {"HSE06": 1.64, "DD-r²SCAN": 2.04, "HISS": 1.87, "r²SCAN": 1.25}, "its_width_at_0_K_eV": {"HSE06": 0.64, "DD-r²SCAN": 0.66, "HISS": 0.68, "r²SCAN": 0.59}, "absorbed_light_that_frees_the_carrier_eV": {"HSE06": 4.41, "DD-r²SCAN": 5.01, "HISS": 4.99, "r²SCAN": 3.79}, "doubts_on_the_cross_section": "An attractive centre often captures much faster through its hydrogen-like states.", "direct_multiphonon_cross_section_at_300_K_cm²": {"HSE06": 6.6e-20, "DD-r²SCAN": 4.5e-22, "HISS": 1.2e-20}, "its_range_among_the_hybrids_in_decades": 2.2, "in_HSE06": {"coupling_eV_per_u½Å": 0.0093, "coupling_taken_at": "Zn_Al–H_i(-1)", "Sommerfeld_factor_at_300_K": 32.0, "coefficient_at_300_K_cm³_per_s": 6.1e-13, "cross_section_cm²": {"150 K": 8.2e-20, "450 K": 1.1e-19}, "its_activation_energy_near_300_K_eV": 0.01}}, "agreement_between_methods": {"the_level_lies": {"in the gap's upper half": "HSE06 and DD-r²SCAN", "in the gap's lower half": "HISS and r²SCAN"}, "the_lower_barrier_on_the_curves_is": {"the electron's": "HSE06, DD-r²SCAN and HISS"}, "the_electron's_capture_is": {"inverted": "HSE06, DD-r²SCAN, HISS and r²SCAN"}, "the_hole's_capture_is": {"inverted": "HSE06, DD-r²SCAN, HISS and r²SCAN"}, "range_of_λ_among_the_hybrids_as_percent_of_its_mean": 12}, "atoms_in_HSE06": {"orbital_that_takes_the_carrier": "By Löwdin's projections at x = 0.5 and one k-point, which can make like atoms differ, it has 41% on H1 (mostly s), 7% on N6 (mostly p), 7% on N4 (mostly p), 7% on N3 (mostly p), 6% on N7 (mostly p) and 6% on N8 (mostly p), and 3% on the half of the atoms that is furthest from the defect.", "bonds_and_near_distances_that_change_most_Å_from_-1_to_-2": ["Al3–H1 2.045 → 1.742", "Al1–H1 1.966 → 1.751", "Al2–H1 1.966 → 1.751", "Al1–N9 1.908 → 2.002", "Al2–N10 1.908 → 2.000", "N11–Al3 1.907 → 1.996"], "columns": "atom | place at x = 0, in Å from the defect's middle | move to x = 1, in Å | moments at x = 0 and 1, in μB | Bader charges likewise", "nearest_atoms": ["H1 | 0.75 -0.43 -0.81 | 0.06 -0.04 -0.28 | 0.32 0.00 | -0.22 -0.85", "Zn1 | -0.75 0.43 0.81 | 0.02 -0.01 -0.01 | 0.01 0.00 | 1.10 1.10", "Al1 | -0.73 -1.36 -1.71 | 0.11 0.06 0.05 | 0.05 0.00 | 2.48 2.49", "Al2 | 0.81 1.31 -1.71 | 0.00 -0.12 0.05 | 0.05 0.00 | 2.48 2.49", "N1 | -2.39 1.39 0.14 | 0.00 0.00 0.00 | 0.00 0.00 | -2.32 -2.33", "N2 | -0.74 0.43 2.83 | 0.00 0.00 0.01 | 0.00 0.00 | -2.33 -2.34", "N3 | 0.92 1.40 0.16 | 0.00 0.02 0.04 | 0.08 0.00 | -2.28 -2.31", "N4 | -0.75 -1.50 0.16 | -0.02 -0.01 0.04 | 0.08 0.00 | -2.28 -2.31", "Al3 | 2.34 -1.35 -1.72 | -0.11 0.06 0.04 | 0.05 0.00 | 2.48 2.49", "N5 | 2.38 -1.38 0.20 | 0.02 -0.01 0.04 | 0.06 0.00 | -2.45 -2.47", "N6 | -0.77 0.44 -2.34 | -0.05 0.03 -0.04 | 0.05 0.00 | -2.46 -2.47", "N7 | 2.39 0.44 -2.34 | 0.05 0.03 -0.05 | 0.04 0.00 | -2.47 -2.48", "N8 | 0.82 -2.29 -2.34 | 0.00 -0.07 -0.05 | 0.04 0.00 | -2.47 -2.48", "Al4 | 2.37 0.44 0.78 | -0.01 -0.01 0.00 | 0.02 0.00 | 2.48 2.48", "N9 | -2.30 -2.26 -2.32 | 0.03 0.02 0.02 | 0.00 0.00 | -2.48 -2.48", "N10 | 0.81 3.12 -2.32 | 0.00 -0.04 0.02 | 0.00 0.00 | -2.48 -2.48", "N11 | 3.91 -2.26 -2.31 | -0.03 0.02 0.02 | 0.00 0.00 | -2.48 -2.48"]}, "curves_in_HSE06": {"columns": "x | Q in u½Å | the cell's energy in eV above its own minimum, of Zn_Al–H_i(-1) | of Zn_Al–H_i(-2). Brackets mark a point that the curve leaves out, as one charge's electrons are changing their state there or before it, and a dash one that wasn't obtained.", "points": ["-1.59 | -2.41 | 2.583 | (6.752)", "-1.15 | -1.75 | 1.392 | 5.204", "-0.75 | -1.14 | 0.598 | 3.718", "-0.36 | -0.55 | 0.141 | 2.386", "0.00 | 0.00 | 0.000 | 1.340", "0.25 | 0.38 | 0.066 | 0.774", "0.50 | 0.76 | 0.261 | 0.353", "0.75 | 1.14 | 0.584 | 0.091", "1.00 | 1.52 | 1.028 | 0.000", "1.31 | 2.00 | 1.752 | 0.148", "1.63 | 2.48 | (2.556) | 0.608", "1.95 | 2.96 | – | 1.406", "2.28 | 3.46 | – | 2.604"]}, "host_crystal": {"primitive_cell_Å": ["3.1071 0.0000 0.0000", "-1.5536 2.6908 0.0000", "0.0000 0.0000 4.9789"], "supercell_matrix": [[-4, 0, 0], [1, -2, 2], [2, 5, 0]], "nearest_image_Å": 12.4, "means_over_directions_in_r²SCAN": {"optical_permittivity": 4.24, "static_permittivity": 8.23, "mean_longitudinal_optical_phonon_meV": 113}, "masses_of_one_band_and_valley_in_HSE06": {"electron": {"density_of_states": 0.3, "harmonic_mean": 0.3}, "hole": {"density_of_states": 1.6, "harmonic_mean": 0.64}}}, "notes_on_the_results": {"notes_with_values_in_HSE06_unless_they_name_another_method": ["Zn_Al–H_i(-1) is never the lowest charge (a negative U), by at least 1.20 eV: 0 and -2 are equal at 4.06 eV from the valence band's edge.", "In the search for starts this pair at -2 lay above its separated parts at every Fermi level, so there it isn't bound, and would last only while they can't move.", "In r²SCAN the range of the hole's barrier includes an extension from a point at which two orbitals seem to mix, which tends to be too high."]}, "run_times": ["HSE06 relaxation and search for lower electronic states in our DFT code, 3 runs (161 atoms): 16 to 29 s each on one H100.", "HSE06 in our DFT code: both charges' relaxations, the points of both curves, and the searches for lower electronic states (161 atoms): 106 s on one H100.", "HSE06 relaxation of the perfect supercell, and band edges in the primitive cell, in our DFT code (160 atoms): 16 s on one H200.", "HSE06 electron–phonon couplings with the band edges in our DFT code (161 atoms): 86 s on one H100.", "DD-r²SCAN in our DFT code: both charges' relaxations, the points of both curves, and the searches for lower electronic states (161 atoms): 179 s on one H100.", "DD-r²SCAN relaxation of the perfect supercell, and band edges in the primitive cell, in our DFT code (160 atoms): 17 s on one H200.", "HISS in our DFT code: both charges' relaxations, the points of both curves, and the searches for lower electronic states (161 atoms): 160 s on one H100.", "HISS relaxation of the perfect supercell, and band edges in the primitive cell, in our DFT code (160 atoms): 34 s on one H200.", "r²SCAN in our DFT code: both charges' relaxations, the points of both curves, and the searches for lower electronic states (161 atoms): 372 s on 32 vCPUs (Intel Xeon 6975P-C).", "r²SCAN relaxation of the perfect supercell, and band edges in the primitive cell, in our DFT code (160 atoms): 12 s on one H200."]}